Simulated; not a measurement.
{"formula": "NiCl2", "space_group": "R-3m", "property": "relaxed structure and ground state", "method": {"name": "BEEF-vdW", "program": "VASP 6.6.1", "in_general": "The crystal is relaxed with density functional theory in VASP, a plane-wave PAW code, using BEEF-vdW, a nonlocal van der Waals functional that was trained on molecules, solids and surfaces, with spin. DFT starts from a learned potential's guess (PET-MAD or PET-OMat) where that lies near the starting structure, and from the starting structure too where the guess goes far. A few collinear magnetic orders are tried wherever a moment survives, and the relaxation keeps the starting symmetry unless such an order lowers it. All this is at 0 K, for perfectly ordered crystals, without zero-point energy, spin–orbit coupling or a Hubbard U. VASP gives the energies, forces and stresses, and our own optimiser moves the atoms and the cell, with the stress corrected for the finite cutoff."}, "structure": {"cell": {"a": 3.533, "c": 18.059}, "sites": [["Ni", "3a", 0, 0, 0], ["Cl", "6c", 0, 0, 0.26]], "relaxed_in": "BEEF-vdW", "starting_structure": "a measured one from the Crystallography Open Database", "before_relaxation": {"space_group": "R-3m", "cell": {"a": 3.483, "c": 17.4}, "sites": [["Ni", "3a", 0, 0, 0], ["Cl", "6c", 0, 0, 0.2551]]}}, "values": {"volume_Å3_per_atom": 21.69, "density_g_per_cm3": 3.31, "formation_energy_eV_per_atom": -0.774, "band_gap_eV": 1.4, "least_direct_gap_eV": 1.56, "magnetic_order": "antiferromagnetic", "net_spin_moment_μB_per_formula_unit": 0.0, "largest_atomic_spin_moment_μB": 1.5}, "measured": ["Measured at an unlisted temperature: a = 3.483 Å and c = 17.400 Å (Ferrari et al., Acta Crystallographica 16, 846, 1963; COD 2310380). The relaxed volume is 6.8% larger. In the measured cell, the relaxed fractional coordinates put every atom within 0.09 Å of its measured place."], "notes_on_the_results": {"notes": ["Relaxed NiCl₂: space group R-3m, 3 atoms in the primitive cell, 21.69 Å³ per atom, 3.31 g/cm³", "Neighbours: Ni has 6 Cl at 2.43 Å [NiCl₆ octahedron, angles 87 to 93°]. Cl has 3 Ni at 2.43 Å. The shortest Ni–Ni distance is 3.53 Å.", "The strongest bonds, judged by their lengths, form layers, and the shortest contact between those is Cl–Cl at 3.94 Å.", "DFT ends in this structure both from the starting structure and from a learned potential's guess.", "Formation energy: −0.774 eV per atom, from ferromagnetic fcc Ni (space group Fm-3m) and Cl₂ molecules.", "Magnetism: antiferromagnetic, with no net moment. Spins are parallel out to 6.12 Å, and opposed in all of the Ni–Ni pairs at 6.36 Å and in none at 7.07 Å. The spins form alternating (001) layers, 6.0 Å apart. The moments within atomic spheres, whose radii are about 0.4 of each atom's shortest bond and so grow with it, are Ni ±1.50, Cl ±0.21 μB.", "This is the lowest state found from eight collinear starts. On the structure relaxed from parallel spins, rougher runs with fewer k-points give the states these energies in meV per Ni, by the share of Ni–Ni pairs that are opposed: this order (none at 3.53 Å, none at 6.12 Å and all at 6.38 Å), −1.6; parallel, 0; 1/3 at 3.53 Å, 2/3 at 6.12 Å and 1/6 at 6.38 Å, +6.8; 2/3 at 3.53 Å, 1/3 at 6.12 Å and 1/3 at 6.38 Å, +19.6. With each relaxed and with the full k-points, this state lies 2.0 meV per Ni below parallel spins. The list leaves out further states, from +21 up.", "Band gap (BEEF-vdW): 1.40 eV, indirect. The least direct gap is 1.56 eV. That is in the zone of the magnetic cell, which is twice as large as the crystal's primitive cell and folds its bands."]}, "run_times": {"this_calculation": ["VASP, BEEF-vdW single point, 13 runs (light settings): from 17 s (3 atoms, 64 k-points, spin-polarised) to 2.0 min (12 atoms, 64 k-points, spin-polarised) on 16 vCPUs, summing to 8.8 min.", "The learned potential PET-OMat, finite-difference Hessian to precondition DFT's relaxation, 4 runs: from 11 s (3 atoms) to 13 s (6 atoms) on 4 vCPUs (AMD EPYC), summing to 47 s.", "VASP, BEEF-vdW relaxation, 4 runs (spin-polarised): from 52 s (3 atoms, 49 k-points, 4 steps) to 3.5 min (6 atoms, 169 k-points, 3 steps) on 16 vCPUs, summing to 9.1 min.", "VASP, BEEF-vdW single point with band energies (6 atoms, 169 k-points, bands at 103 k-points, spin-polarised): 2.1 min on 16 vCPUs (Intel Xeon).", "Together these used 5.4 vCPU-hours."]}}